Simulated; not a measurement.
{"formula": "MoRu5", "space_group": "Cm", "property": "relaxed structure and formation energy", "method": {"name": "r²SCAN", "program": "dft", "known_error": "On alloys and other crystals with few anions or none in our tests, it missed measured formation enthalpies by 0.05 eV per atom and volumes by 1.5% on average. Its competing phases and elements may have used any of our builds. Put on one zero, their energies agreed within 0.13 meV per atom in nine of ten, but about one magnetic run in fifty ended in another state."}, "notes": ["A learned potential took the relaxation's first steps, and DFT finished it. No distortion of lower symmetry was looked for, except any that an order of spins or orbitals brings, so the crystal may be unstable against one.", "The hull is built from a list of measured and predicted phases of these elements, in the same method. Most of those were relaxed by a learned potential and then loosely by DFT, which in a few left the potential's cell as it was.", "In our tests the cohesive energies of 22 transition metals missed by 0.4 eV per atom on average, and a compound carries its elements' errors in proportion.", "The states at the Fermi level are averaged over about 0.1 eV.", "A label such as Ru1 counts that element's sites, in the structure's order.", "The formation energy is relative to bcc Mo and hcp Ru.", "Our list of phases has no other structure of this formula, so none was compared."], "values": {"formation_energy_eV_per_atom": -0.012, "energy_above_hull_meV_per_atom": 29, "cohesive_energy_eV_per_atom": 6.2, "band_gap_eV": 0.0, "states_at_fermi_level_per_eV_per_atom": 0.81, "unenhanced_sommerfeld_coefficient_mJ_per_K2_per_mol_of_atoms": 1.92, "density_g_per_cm3": 12.04, "volume_Å3_per_atom": 13.82, "magnetic_order": "none", "dimensions_of_bonding": 3, "is_polar": true, "nearest_neighbours_Å": {"Mo–Ru": 2.64, "Ru–Ru": 2.64}, "neighbours": {"Mo": "10 Ru at 2.64 to 2.75 Å and 2 Mo at 2.72 Å [anticuboctahedron]", "Ru1": "1 Mo at 2.66 Å and 11 Ru at 2.66 to 2.74 Å [anticuboctahedron]", "Ru2": "10 Ru at 2.65 to 2.72 Å and 2 Mo at 2.73 Å [anticuboctahedron]", "Ru3": "10 Ru at 2.64 to 2.72 Å and 2 Mo at 2.69 Å [anticuboctahedron]", "Ru4": "10 Ru at 2.64 to 2.72 Å and 2 Mo at 2.75 Å [anticuboctahedron]", "Ru5": "3 Mo (1 at 2.64 and 2 at 2.68 Å) and 9 Ru at 2.65 to 2.74 Å [anticuboctahedron]"}, "lowest_mixture_of_other_formulas": [{"formula": "MoRu7", "space_group": "P-3m1", "share_of_atoms": 0.667, "formation_energy_eV_per_atom": -0.035, "structure_is_from": "our own calculations"}, {"formula": "MoRu3", "space_group": "P6_3/mmc", "share_of_atoms": 0.333, "formation_energy_eV_per_atom": -0.05, "structure_is_from": "the Materials Project"}], "energy_above_that_mixture_meV_per_atom": 29}, "structure": {"cell": {"a": 9.806, "b": 2.722, "c": 6.395, "beta": 103.61}, "sites": [["Mo", "2a", 0, 0, 0], ["Ru", "2a", 0.0546, 0, 0.6121], ["Ru", "2a", 0.3319, 0, 0.6672], ["Ru", "2a", 0.3874, 0, 0.2811], ["Ru", "2a", 0.668, 0, 0.3378], ["Ru", "2a", 0.7243, 0, 0.9467]], "relaxed_in": "r²SCAN", "before_relaxation": {"source": "a calculated one from the Alexandria database", "space_group": "Cm", "cell": {"a": 9.899, "b": 2.744, "c": 6.453, "beta": 103.68}, "sites": [["Mo", "2a", 0, 0, 0], ["Ru", "2a", 0.055, 0, 0.6119], ["Ru", "2a", 0.3321, 0, 0.6672], ["Ru", "2a", 0.3873, 0, 0.2806], ["Ru", "2a", 0.6674, 0, 0.337], ["Ru", "2a", 0.724, 0, 0.9462]]}}, "notes_on_the_results": {"notes": ["The relaxed crystal is itself among the listed phases, one from Alexandria.", "No lower state came from starting with parallel or opposed spins."]}, "run_times": {"relaxation_and_ground_state": ["The learned potential PET-MAD, first guess at the structure, which DFT may not use (6 atoms): 11 s on 4 vCPUs (AMD EPYC).", "r²SCAN single point, 13 runs (6 atoms): from 11 s (432 k-points, light settings) to 30 s (1,152 k-points) on 4 vCPUs (AMD EPYC), summing to 4.3 min.", "r²SCAN relaxation, 2 runs (6 atoms): 10 s (480 k-points, 5 steps) and 15 s (1,152 k-points, 3 steps) on 16 vCPUs (AMD EPYC).", "r²SCAN single point with band energies (6 atoms, 540 k-points, bands at 776 k-points): 16 s on 16 vCPUs (AMD EPYC).", "Together these used 29 vCPU-minutes."]}}